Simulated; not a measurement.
{"formula": "Mn6C2N", "space_group": "P-31m", "property": "optical response and colour of a metal", "method": {"name": "r²SCAN", "program": "dft", "known_error": "In our tests on 21 metals, its reflectance near 633 nm missed the measured one by 4 percentage points in the median, but by 19 to 28 in copper, TiN and AuAl₂, and in an earlier test by 38 in VN."}, "notes": ["The spectrum is that of independent particles, without local fields or spin–orbit coupling. The free electrons' damping isn't calculated, but taken as 0.1 eV. The transitions between bands are smeared by 0.1 eV, and their lifetimes, which would smooth peaks and dips, are left out.", "A reflectance is a flat surface's at normal incidence, and the colour is that of its mirror reflection in daylight. They and ε are means over polarisations. The film is free-standing and has that mean ε, and the sunlight is AM1.5G. The sphere is far smaller than the wavelength, and a value for a range is a mean over photon energy.", "These are the figures of the magnetic order that is given, and can change much with that order. The plasma energy and colour can be far off if the moments are false.", "The lowest plasmon is taken as the first energy at which ε₁ rises through zero with an ε₂ under 2, or under 5 if that zero is sharp. The strongest peak of energy loss can lie far higher. Over 8 eV ε₁ often grazes zero, so the plasmon can be many eV wide, and another zero could have counted. Its energy hasn't been tested against measurement.", "The remaining notes are on the crystal's structure and ground state.", "r²SCAN can give a metal moments that are too large, or that the real one lacks, and can choose the wrong order."], "values": {"unscreened_plasma_energy_of_free_electrons_eV": 3.22, "least_unscreened_plasma_energy_over_polarisations_eV": 3.16, "polarisation_of_plasmon_and_onset": "none, as they are those of the mean ε", "lowest_plasmon_eV": 12.97, "interband_onset_eV": null, "reflectance_percent": {"450 nm": 49, "550 nm": 50, "633 nm": 54, "650 nm": 54}, "permittivity_at_633_nm": {"ε1": 1.3, "ε2": 22}, "interband_ε2": {"0.5 eV": 53, "0.75 eV": 28, "1 eV": 25, "1.25 eV": 30, "1.5 eV": 24, "2 eV": 21, "3 eV": 14, "5 eV": 9.1}, "colour_CIELAB": {"L*": 77, "a*": 1, "b*": 2, "C*": 3}, "sunlight_absorbed_by_an_opaque_piece_percent": 46, "daylight_through_a_10_nm_film_percent": 24, "width_of_hyperbolic_range_eV": 0.0, "absorption_of_a_small_sphere_in_water_um2_per_um3": {"400 to 700 nm": 14, "700 to 1350 nm": 4.9}, "mean_interband_ε2_from_800_to_2500_nm": 29}, "structure": {"cell": {"a": 4.904, "c": 4.417}, "sites": [["Mn", "6k", 0.3348, 0, 0.2508], ["C", "2c", "1/3", "2/3", 0], ["N", "1b", 0, 0, 0.5]], "relaxed_in": "r²SCAN", "starting_structure": "a calculated one, made by putting other elements into a structure from the Materials Project or the Crystallography Open Database and relaxing it with the learned potential PET-OMat"}, "ground_state": {"method": "r²SCAN", "program": "dft", "energy_above_hull_meV_per_atom": 69, "magnetic_order": "ferromagnetic"}, "notes_on_the_results": {"notes": ["The free electrons' plasma energy is 3.22 eV (3.2 across c and 3.3 along c). The mean ε₁ first rises through zero at 0.83 eV, but with an ε₂ of 28 that is too damped to count as a plasmon. The lowest zero that is sharp, or has little loss, is the plasmon at 12.97 eV.", "The mean ε₂ of the transitions between bands is already over 1 at 0.3 eV, the lowest energy that is looked at, so no onset is given. A clear window, in which it stays under 1 just above the plasmon, is looked for only where the plasmon lies under 5 eV.", "At 633 nm, depending on the polarisation, it reflects 52% across c and 57% along c, a contrast of 6 points by the unrounded values.", "The absorption of a small sphere of it in water has no strong, clear peak between 0.5 and 5 eV, but rises to 54 μm² per μm³ by 5 eV. The sphere's plasmon needs ε₁ near −3.5 and a small ε₂.", "From 3.05 eV to 4.26 eV, ε₁ is negative for one polarisation and positive for another, and that is the widest of several such stretches. But to count as hyperbolic it has to be larger in size than ε₂ in both, and no such range is 0.05 eV wide. Within that stretch it comes nearest at 3.81 eV, where ε is −1.0 + 11i across c and 1.2 + 13i along c."]}, "run_times": {"this_property": ["r²SCAN single point with independent-particle optics (9 atoms, 1,100 k-points, 122 bands, k·p interpolation between the k-points, spin-polarised): 41 s on 16 vCPUs (AMD EPYC)."]}}